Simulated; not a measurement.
{"formula": "PdRhO4", "space_group": "P2_1/c", "property": "plasma frequency and Fermi velocity", "method": {"name": "r²SCAN", "program": "The DFT code and BoltzTraP2 26.3.1", "known_error": "In our tests on 28 metals, its plasma frequencies missed the measured ones by 13% in the median and were mostly too high, most of all in the magnets Fe and FeSn, at 1.7 and 2.6 times the measured."}, "notes": ["BoltzTraP2 interpolated the bands from 1212 irreducible k-points. The sums over the Fermi surface are at 300 K, without spin–orbit coupling. The plasma frequency is Drude's, unscreened. All electrons are taken to have one mean free path λ, which isn't calculated. Correlations that make electrons heavier are left out.", "These are the figures of the magnetic order that is given, and can change much with that order.", "The remaining notes are on the crystal's structure and ground state.", "Without a U, r²SCAN can turn an insulating oxide or halide with moments into a metal.", "r²SCAN can give a metal moments that are too large, or that the real one lacks, and can choose the wrong order."], "caution": "Some of these results are doubtful; see the notes after them.", "structure": {"cell": {"a": 5.546, "b": 4.389, "c": 5.552, "beta": 112.6}, "sites": [["Pd", "2a", 0, 0, 0], ["Rh", "2d", 0.5, 0, 0.5], ["O", "4e", 0.1777, 0.2387, 0.3253], ["O", "4e", 0.3342, 0.7293, 0.6677]], "relaxed_in": "r²SCAN", "starting_structure": "a calculated one from the Alexandria database"}, "values": {"plasma_frequency_eV": 1.03, "rms_fermi_velocity_1e5_m_per_s": 1.79, "resistivity_times_mean_free_path_1e-16_ohm_m2": 89.7, "lowest_plasma_frequency_eV": 0.68, "highest_plasma_frequency_eV": 1.26, "resistivity_times_mean_free_path_along_best_axis_1e-16_ohm_m2": 62.9, "resistivity_times_mean_free_path_along_worst_axis_1e-16_ohm_m2": 173, "spin_polarisation_of_current_percent": -100}, "ground_state": {"method": "r²SCAN", "program": "dft", "energy_above_hull_meV_per_atom": 11, "magnetic_order": "ferromagnetic", "kind_of_order_is_decided_in_this_method": false}, "notes_on_the_results": {"notes": ["The plasma frequency is 1.26 eV along b, 1.08 at 19° from c and 0.68 at 19° from the normal to the bc plane, with a root mean square of 1.03.", "The resistivity times λ is 62.9 × 10⁻¹⁶ Ω m² along b, 85.0 at 19° from c and 173 at 19° from the normal to the bc plane, with a harmonic mean of 89.7.", "The mean plasma frequency is 0.01 eV for the majority spin and 1.03 eV for the minority spin, which add in squares. In these sums the two spins have 0.00 and 0.13 states per eV and atom. With one relaxation time, the current's spin polarisation is 100%, in favour of the minority spin.", "In this method it has few carriers, whose number rests on a slight overlap of the bands, so these figures are only rough.", "The remaining notes are on the crystal's structure and ground state.", "The magnetic order is undecided, since the lowest states are too close to rank with confidence.", "The ground state leaves out spin–orbit coupling, which is strong on Rh, and can change or remove the moments, and with them the order and any gap."]}, "run_times": {"this_property": ["r²SCAN single point with band energies, 6 runs (12 atoms, 768 k-points, spin-polarised): from 23 s (bands at 180 k-points) to 45 s (bands at 606 k-points) on 16 vCPUs (AMD EPYC), summing to 3.2 min.", "BoltzTraP2, band interpolation and Boltzmann transport, 3 runs (12 atoms, 9 bands): from 4 s (180 irreducible k-points) to 8 s (1,212 irreducible k-points) on 4 vCPUs (AMD EPYC), summing to 17 s.", "Together these used 53 vCPU-minutes."]}}